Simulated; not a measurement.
{"formula": "CaCoSn2", "space_group": "Cmcm", "property": "Bader charges", "method": {"name": "r²SCAN, with Bader's analysis of the density", "program": "our DFT code", "known_error": "In our tests on over 100 crystals, our DFT code's and VASP's mean charges of an element differed by 0.01 e in the median, and by about 0.3 e at most, in perchlorates, where our DFT code's match a calculation with all the electrons."}, "notes": ["A Bader charge is not an oxidation state: in a salt it's usually smaller, and in an alloy it also counts how the atoms share the space.", "Our own script averages the atoms' charges, and gives any maximum of the density on a bond between two like atoms of a non-metal or metalloid to those atoms.", "Electrons between the atoms, as in an electride, count as an atom's unless the density has a maximum there.", "The values leave out spin–orbit coupling.", "The remaining notes are on the crystal's structure and ground state.", "r²SCAN puts the magnetic metals Cr, Fe and Co too low in energy beside many of their compounds, so one that has been made can seem unstable, most of all where that element is among its competing phases."], "caution": "The crystal's structure or ground state is in some doubt; see the notes after the results.", "values": {"mean_charges_e": {"Ca": 1.35, "Co": -0.63, "Sn": -0.36}, "mean_basin_volumes_Å3": {"Ca": 14.1, "Co": 17.2, "Sn": 26.9}}, "structure": {"cell": {"a": 4.197, "b": 11.048, "c": 7.338}, "sites": [["Ca", "4c", 0, 0.0615, 0.25], ["Co", "4c", 0, 0.7871, 0.25], ["Sn", "8f", 0, 0.3491, 0.049]], "relaxed_in": "r²SCAN", "starting_structure": "a calculated one from the Alexandria database"}, "ground_state": {"method": "r²SCAN", "program": "our DFT code", "energy_above_hull_meV_per_atom": 105, "magnetic_order": "antiferromagnetic"}, "notes_on_the_results": {"notes": ["The remaining notes are on the crystal's structure and ground state.", "Only some starts reach its moments, and DFT often gives such a metal moments that the real one lacks, so this one's may not be real."]}, "run_times": {"this_property": ["Our DFT code, r²SCAN single point with Bader charges (16 atoms, 270 k-points, spin-polarised): 70 s on 16 vCPUs (AMD EPYC)."]}}